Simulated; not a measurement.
{"formula": "ZnScRhO4", "space_group": "Imma", "property": "Seebeck coefficient against doping and temperature", "of": {"carriers": "holes"}, "method": {"name": "Boltzmann equation at a constant relaxation time, on r²SCAN's bands with spin–orbit coupling", "program": "The DFT code and BoltzTraP2 26.3.1", "known_error": "In our only tests with gaps over 1 eV in r²SCAN, on three oxides and TiCoSb, whose gaps reach 2.2 eV, it fell short of all 14 measured coefficients, typically by a third."}, "notes": ["BoltzTraP2 interpolated the bands from 113 k-points that symmetry leaves distinct, and misses further points near the edges by about 1 meV.", "Each mass is that of one parabolic band with as many holes and the same conductivity or Seebeck coefficient. Those are of the holes alone, and count the undoped crystal's own among them.", "The values without an axis are for grains of all orientations side by side.", "While one sign of carrier conducts, the coefficient depends on how the relaxation time changes with energy, and not on its length. The second set of values has scattering in proportion to the density of states, which in doped crystals missed measurements by more, nearly always falling short, and sometimes had the wrong sign.", "Doping only moves the Fermi level in the static crystal's bands, which is crude at 10²¹ per cm³. Phonon drag and polarons are left out, and whether the crystal can be so doped or so heated isn't calculated.", "The remaining notes are on the crystal's structure and ground state.", "The gap of an oxide of Zn, Cd, In or tetravalent Sn in r²SCAN is often half the real one."], "caution": "Some of these results are doubtful; see the notes after them.", "structure": {"cell": {"a": 6.128, "b": 6.156, "c": 8.406}, "sites": [["Zn", "4e", 0, 0.25, 0.6168], ["Sc", "4a", 0, 0, 0], ["Rh", "4c", 0.25, 0.25, 0.25], ["O", "8h", 0, 0.0238, 0.2514], ["O", "8i", 0.2301, 0.25, 0.0042]], "relaxed_in": "r²SCAN", "starting_structure": "a calculated one from the Alexandria database"}, "values": {"net_doping_per_cm3": [1e+18, 1e+19, 1e+20, 1e+21], "seebeck_coefficient_microvolt_per_K": {"300 K": [598, 401, 214, 88], "600 K": [713, 515, 320, 152], "900 K": [684, 575, 379, 194]}, "seebeck_coefficient_with_scattering_by_density_of_states_microvolt_per_K": {"300 K": [533, 336, 153, 33], "600 K": [630, 432, 239, 77], "900 K": [201, 486, 297, 118]}, "seebeck_coefficient_by_axis_microvolt_per_K": {"a": {"300 K": [598, 401, 213, 82], "600 K": [708, 510, 316, 147], "900 K": [704, 570, 374, 190]}, "b": {"300 K": [593, 396, 209, 93], "600 K": [716, 518, 324, 160], "900 K": [605, 583, 388, 204]}, "c": {"300 K": [600, 403, 216, 92], "600 K": [716, 518, 324, 154], "900 K": [701, 576, 380, 194]}}, "conductivity_over_relaxation_time_1e18_per_ohm_m_s": {"300 K": [0.013, 0.13, 1.3, 11], "600 K": [0.012, 0.12, 1.1, 10], "900 K": [0.011, 0.1, 0.99, 9.1]}, "conductivity_over_relaxation_time_by_axis_1e18_per_ohm_m_s": {"a": {"300 K": [0.017, 0.17, 1.7, 14], "600 K": [0.015, 0.15, 1.5, 13], "900 K": [0.013, 0.12, 1.2, 11]}, "b": {"300 K": [0.007, 0.069, 0.67, 5.9], "600 K": [0.0061, 0.061, 0.6, 5.6], "900 K": [0.0061, 0.054, 0.54, 5.0]}, "c": {"300 K": [0.015, 0.15, 1.5, 14], "600 K": [0.014, 0.14, 1.4, 13], "900 K": [0.013, 0.12, 1.2, 11]}}, "undoped_seebeck_coefficient_microvolt_per_K": {"600 K": -590, "900 K": -435}, "undoped_seebeck_coefficient_with_scattering_by_density_of_states_microvolt_per_K": {"600 K": -966, "900 K": -657}, "undoped_seebeck_coefficient_by_axis_microvolt_per_K": {"a": {"600 K": -428, "900 K": -330}, "b": {"600 K": -834, "900 K": -596}, "c": {"600 K": -499, "900 K": -374}}, "undoped_conductivity_over_relaxation_time_1e18_per_ohm_m_s": {"600 K": 6.7e-05, "900 K": 0.0058}, "undoped_conductivity_over_relaxation_time_by_axis_1e18_per_ohm_m_s": {"a": {"600 K": 6.5e-05, "900 K": 0.0056}, "b": {"600 K": 6.9e-05, "900 K": 0.0058}, "c": {"600 K": 6.8e-05, "900 K": 0.006}}, "undoped_carriers_of_each_sign_per_cm3": {"600 K": 1300000000000000.0, "900 K": 1.2e+17}, "fermi_level_below_the_valence_band_top_eV": {"300 K": [-0.11, -0.05, 0.02, 0.14], "600 K": [-0.29, -0.17, -0.05, 0.11], "900 K": [-0.5, -0.32, -0.14, 0.07]}, "conductivity_mass_in_electron_masses": {"300 K": [2.2, 2.2, 2.2, 2.5], "600 K": [2.4, 2.4, 2.5, 2.7], "900 K": [2.8, 2.8, 2.9, 3.1]}, "seebeck_mass_in_electron_masses": {"300 K": [2.2, 2.3, 2.3, 3.1], "600 K": [2.7, 2.7, 2.8, 3.1], "900 K": [2.9, 2.9, 2.9, 3.0]}, "highest_power_factor_over_relaxation_time_1e10_W_per_m_K2_s": {"300 K": 8.8, "600 K": 24, "900 K": 34}, "doping_at_that_power_factor_per_cm3": {"300 K": 1e+21, "600 K": 1e+21, "900 K": 1e+21}, "seebeck_coefficient_at_that_power_factor_microvolt_per_K": {"300 K": 88, "600 K": 152, "900 K": 194}, "with_a_coefficient_of_at_least_100_microvolt_per_K": {"highest_power_factor_over_relaxation_time_1e10_W_per_m_K2_s": {"300 K": 8.4}, "doping_at_that_power_factor_per_cm3": {"300 K": 7e+20}, "seebeck_coefficient_at_that_power_factor_microvolt_per_K": {"300 K": 101}}, "gap_of_these_bands_eV": 1.17}, "ground_state": {"method": "r²SCAN", "program": "dft", "energy_above_hull_meV_per_atom": 5, "magnetic_order": "none"}, "notes_on_the_results": {"notes": ["The undoped crystal's own electrons and holes change the coefficient by 10 μV/K or more up to 10¹⁸ per cm³ at 900 K, and the second set's often at heavier doping and lower temperature too. Those values hang on the gap, and on giving electrons and holes the same relaxation time. r²SCAN usually makes a gap too narrow. HSE06 gives these bands a gap of 2.66 eV.", "The bands have a gap of 1.17 eV, against a gap of 1.16 eV without spin–orbit coupling.", "Within 0.3 eV of their top, the valence bands have maxima at the zone-boundary point k = (0, 0, 1) (one valley) and at the zone-boundary point k = (0, 0, 1) (one valley, 0.12 eV lower). Here k is in the reciprocal axes of the conventional cell. Valleys with a barrier of under 15 meV between them count as one.", "The undoped values hang on the gap, and the coefficient above all on the assumption that electrons and holes have the same relaxation time. At 600 K they hold only for a perfect crystal, since a real one's defects can outnumber so few carriers. At 600 K the coefficient can be tens of μV/K off, since the sums count no state over 18 kT from the Fermi level. At 300 K the gap is too wide for the sums to give them.", "The highest power factor is sought among the dopings of 10¹⁷ to 10²¹ per cm³ that give the coefficient the carriers' own sign, and leave the Fermi level within 0.5 eV of the gap. At 300, 600 and 900 K it is still rising at one of those limits. At 300 K its coefficient is under 100 μV/K in size, so the carriers' own conduction of heat would leave a poor thermoelectric."]}, "run_times": {"this_property": ["r²SCAN+SOC single point with band energies, 3 runs (14 atoms, 4×4×4 k-mesh): from 12 s (bands at 31 k-points) to 19 s (bands at 60 k-points) on 16 vCPUs (AMD EPYC), summing to 45 s.", "BoltzTraP2, band interpolation and Boltzmann transport (14 atoms, 9 bands, 113 irreducible k-points): 5 s on 4 vCPUs (AMD EPYC).", "BoltzTraP2, band interpolation and search for valleys (14 atoms, 9 bands, 113 irreducible k-points): 2 s on 4 vCPUs (AMD EPYC).", "Together these used 12 vCPU-minutes."]}}